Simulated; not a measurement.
{"step": "WOF4* → WF4* + O*", "covered_by": "I*, 7 in the cell, or 5.6 a nm²", "face": "tetragonal WSi₂(112)", "about": "Part of a network of reactions for the thermal atomic layer deposition of WSi2 on itself. The slab was cut from the crystal at rev-vdW-DF2's lattice (a = 3.226, c = 7.858 Å), and is 8.4 Å thick, with its lowest 57% of atoms held and Si outermost. In rev-vdW-DF2 it had the lowest surface energy of 19 endings of 9 low-index faces that aren't polar, each in its smallest cell, at chemical potentials midway between those of the film's equilibria with its two neighbouring solids. In rev-vdW-DF2's tests of this slab with Cl, CO and an adatom, a finer k-mesh than the energies' moved an energy of adsorption by up to 0.005 eV (0.3%), a wider cell (where the site was the same) by 0.04 eV (2.4%), and more held layers by 0.09 eV (5.5%), where the percentages are of those energies' mean size. Its outer atoms shift off their symmetric places, in patterns that lie within 0.02 eV a cell of one another. The film is taken to be this form of the crystal, though it may grow in another, or be amorphous.", "method": "Plane-wave PAW DFT in our DFT code. rev-vdW-DF2 made the structures and vibrations, from starts that learned potentials proposed, and r²SCAN+rVV10, optB88-vdW and RPBE are single points on those structures. optB88-vdW is close kin to rev-vdW-DF2, so their agreement shows little. RPBE has no dispersion, so it binds large fragments too weakly, to the slab and to each other. A star marks what is adsorbed. Energies are electronic, with no zero-point energy unless they say so. PET-MAD ran with D3 dispersion. The slab is W24Si60, with its lowest 48 atoms held, in a cell of 1.24 nm² by 27.5 Å, with a dipole correction. Its k-mesh is 2×2 shifted for structures and 3×3 for energies, which are extrapolated from a Gaussian smearing of 0.2 eV. Each energy had a search for lower electronic states. rev-vdW-DF2's also tested for a magnet, and the other methods have spin only where it found one. In a bond or a structure the slab's atoms are marked (s) and the layer's (l), and z is from the slab's highest atom under the layer alone. Atoms count as bonded within 1.22 times the sum of their covalent radii plus 0.1 Å, and hollows of different stacking aren't told apart. Wavenumbers are with the slab held still, so by the reduced mass the stretch of a bond to one of its atoms is too low, by up to about half where that atom is much the lighter. The layer is held still too, so the stretch of a heavy atom's bond to one of its light atoms can be several times too low. The layer's copies are spectators, and whatever the equation names is added to them. Every structure has that same count, which stay whole on the slab but are arranged anew, and its energy is taken against the layer alone, as its own search arranged it, which needn't be the lowest way. What is added can squeeze the spectators into the rest of a small cell, which can cost more than on a wide face at this coverage. Only a metal atom that is added, bare or in a complex, may bond to spectators, and not if one of its ligands is their like. Any other bond to one counts as another species, and so as another step. Whether such a layer would form, or last at a process's temperature, isn't tested here. Each reactant and product is at its lowest found, in a cell of its own with the whole layer. But WOF4* was sought by landing the free molecule, so a lower form may lie behind a barrier. A path may pass through such a form, and the values still count from the given one.", "the_layer_alone_in_rev-vdW-DF2": {"copies_by_their_bonds": {"I to 1 Si": 6, "I to 2 Si and 1 W": 1}, "it_rebuilds_the_face": "It moves atoms of the slab by up to about 1.4 Å."}, "search": "The learned potential PET-MAD began 36 scans and 80 guesses with the bonds half made, tried tops in 144 further arrangements of the spectators, and refined the lowest. DFT tried 2 of its lowest paths, and a lower one may exist. Moves between sites, of the spectators too, are taken to be faster than the step.", "known_errors": ["Against 15 barriers of small molecules on Ru, Rh, Ir and NiAl, derived from measurements (three are those of functionals that match molecular beams, one of them RPBE), the mean absolute error was 0.41 eV (46% of the mean size) in rev-vdW-DF2, 0.50 (55%) in r²SCAN+rVV10, 0.35 (39%) in optB88-vdW and 0.16 (18%) in RPBE. On average rev-vdW-DF2 put the 7 from the gas 0.56 eV (77%) too low, the 5 splittings on the surface 0.29 eV (31%) too low and the 3 recombinations 0.28 eV (22%) too high. In rev-vdW-DF2, 29 differences between them of over 0.2 eV (0.87 on average) were 58% off, and 86% had the right sign. So rev-vdW-DF2 missed our pass mark (0.2 eV and 25%, with differences under 50% off and 85% right in sign). RPBE met it. Trends between faces are barely tested. No measured case had a halogen, a precursor or a large ligand, or was on Mo or a silicide.", "In all 26 whole reactions that were checked against tabulated enthalpies (of metal halides, carbonyls and RuO₄), all four methods put the way from the gaseous precursor to the film too far uphill, by a mean 1.6 to 1.9 eV a molecule (47% to 57% of the mean size). Their spread doesn't show this error, and how it's shared among the steps is unknown.", "That check is of clean faces. Among spectators only two values were checked, water's binding among O on Ru and CO's barrier to burning among O on Rh (with 0.44 of a layer, against the measured 0.5), and the mean absolute error was 0.18 eV (20% of the mean size) in rev-vdW-DF2, 0.33 (37%) in r²SCAN+rVV10, 0.18 (21%) in optB88-vdW and 0.27 (30%) in RPBE. These are too few for a pass.", "A lower arrangement may exist. A fragment that is no step's reactant has seldom had such a start.", "Of 161 random states and tops on covered faces, a search twice as long from another seed found one lower by over 0.1 eV for 29 (18%), by 1.12 eV at most, and only a higher one for 25. It found one for 1 of the 2 that had none.", "In 14 random cases with no spin in the narrower cells, VASP's r²SCAN+rVV10 gave the saddles' heights over their two ends within 0.008 eV of this program's on average (1.0% of their mean size), and 0.04 eV at worst."], "outcome": "The top is a saddle that was converged on DFT's forces, with a negative curvature along its mode. DFT relaxations from its two sides gave the structures before and after it. Those could stop at 0.05 eV/Å, so either may be a shelf and no true minimum. It's the highest point of a path of several stages, not all of which DFT followed.", "top_above_the_reactants_eV": {"covered": {"rev-vdW-DF2": 2.48, "r²SCAN+rVV10": 2.53, "optB88-vdW": 2.5, "RPBE": 3.87, "range": "1.39 eV, 49% of their mean size (0.05 eV without RPBE)"}}, "top_above_the_free_molecule_eV": {"covered": {"rev-vdW-DF2": 2.06, "r²SCAN+rVV10": 1.98, "optB88-vdW": 1.94, "RPBE": 4.12, "range": "2.18 eV, 86% of their mean size (0.12 eV without RPBE)", "signs": "agree"}}, "rates": {"about": "By transition-state theory, at kT/h over the highest in free energy of the top and the two sides, with no tunnelling, diffusion or count of equivalent paths. Where two fragments meet, a constant is per site, and is to be multiplied by both coverages. The adsorbate's atoms vibrate harmonically on a rigid slab, with imaginary modes and those under 50 cm⁻¹ raised to that, which understates the entropy of what is loosely bound. They leave out the layer's own vibrations and the entropy of its arrangements. The products apart have no energy here, so no rise to them is counted.", "°C": [200, 300, 400], "forward": {"rev-vdW-DF2_zero_point_change_to_the_top_eV": -0.02, "rev-vdW-DF2_prefactor_over_the_top_at_300_°C_per_s": "6.4e+11", "log10_rate_constant_per_s": {"rev-vdW-DF2": [-14.3, -9.8, -6.5], "r²SCAN+rVV10": [-14.9, -10.2, -6.9], "optB88-vdW": [-14.6, -10.0, -6.7], "RPBE": [-29.1, -22.0, -16.9], "range": [14.8, 12.2, 10.4], "range_without_RPBE": [0.6, 0.4, 0.4]}}, "from_the_gas": {"about": "Of an ideal gas that is trapped at every collision, and then either leaves or takes this step, on 15 sites a nm². It assumes a free way to where the path begins, which may be a ready hole in the layer, so the real chance may be orders of magnitude lower.", "collisions_per_site_and_s_at_10_Pa": [4900.0, 4400.0, 4100.0], "log10_chance_per_collision_if_the_way_in_is_free": {"rev-vdW-DF2": [-26.9, -22.9, -20.1], "r²SCAN+rVV10": [-26.0, -22.2, -19.4], "optB88-vdW": [-25.6, -21.8, -19.1], "RPBE": [-48.9, -41.0, -35.5], "range": [23.3, 19.2, 16.4], "range_without_RPBE": [1.3, 1.1, 1.0]}}}, "in_rev-vdW-DF2": {"apart": {"WOF4*": "it lies clear of the slab"}, "along_the_path": {"before": {"eV_against_the_top_on_the_structures_mesh": -1.56, "parting_W1–O6_Å": 2.02, "bonded": "W to 2 Si and 1 W; O to 1 Si"}, "top": {"eV_against_the_top_on_the_structures_mesh": 0.0, "parting_W1–O6_Å": 3.33, "bonded": "W to 2 Si and 1 W; O to 1 Si"}, "after": {"eV_against_the_top_on_the_structures_mesh": -0.2, "parting_W1–O6_Å": 3.68, "bonded": "W to 2 Si and 1 W; O to 1 Si"}}, "at_the_top": {"bonds_to_the_slab_Å": {"W1–Si(s)": [2.46, 2.89], "W1–W(s)": [3.4], "O6–Si(s)": [1.56]}, "own_bonds_Å": {"W1–F2": 1.9, "W1–F3": 1.86, "W1–F4": 1.88, "W1–F5": 1.9}, "bader_charge_e": -1.67, "bader_charges_e": {"W1": 2.21, "F2": -0.64, "F3": -0.62, "F4": -0.59, "F5": -0.64, "O6": -1.39}, "work_function_eV": {"the_layer_alone": 5.13, "with_it": 5.37}, "wavenumbers_cm-1": "81i 37 50 104 107 124 141 157 186 232 262 280 373 543 586 628 644 843", "to_the_nearest_spectators_Å": ["O6–I(l) 2.98", "F3–I(l) 3.10", "F5–I(l) 3.18"], "structure_Å": "W1 0.00 0.00 1.58; F2 0.90 -1.67 1.65; F3 -1.85 -0.20 1.60; F4 0.92 0.10 3.21; F5 -0.17 1.84 2.03; O6 -1.64 -2.90 1.42; W(s) -0.20 -1.15 -1.61; Si(s) -1.05 1.22 -0.83; Si(s) 1.51 0.36 -0.34; Si(s) -1.44 -2.77 -0.12; I(l) -3.66 -5.07 1.24; I(l) -4.37 1.51 1.00; I(l) 2.50 3.26 1.06"}}, "notes": ["WOF4* is bound differently on the clean face (W to 1 Si), so the two faces' values are of unlike states.", "The clean face's top is no saddle.", "In RPBE the reactant lies above the free molecule at this structure, so barriers and rates from that state mean little there."], "doubts": ["Some of these results are doubtful; see the notes after them."], "notes_on_the_results": {"doubts": ["WOF4*, with the layer, moves an atom of the slab by about 1.39 Å, so it doesn't simply lie on the face as that was cut.", "The top, with the layer, moves an atom of the slab by about 1.63 Å, so it doesn't simply lie on the face as that was cut."]}, "run_times": ["a search for a fragment's layers with the learned potential PET-MAD (102 atoms): 2,948 s on 16 vCPUs (AMD EPYC).", "anneals by molecular dynamics, and relaxations with a learned potential, and not DFT (91 atoms): 115 s on one shared H100.", "relaxations with a learned potential, and not DFT (91 atoms): 1 s on one shared H100.", "rev-vdW-DF2 relaxation of a slab in our DFT code, 5 runs (91 atoms): 81 to 294 s each on 16 vCPUs (AMD EPYC, Intel Xeon).", "rev-vdW-DF2 single point on a slab in our DFT code, with a search for lower electronic states, 4 runs (91 to 97 atoms): 22 to 370 s each on 16 vCPUs (AMD EPYC, Intel Xeon).", "a search for a fragment's poses with the learned potential PET-MAD (90 atoms): 1,081 s on 16 vCPUs (AMD EPYC).", "a search for a step's saddles with the learned potential PET-MAD, 2 runs (90 to 97 atoms): 4,609 to 4,746 s each on 16 vCPUs (AMD EPYC, Intel Xeon).", "a search for a fragment's poses among spectators with the learned potential PET-MAD (97 atoms): 818 s on 16 vCPUs (Intel Xeon).", "rev-vdW-DF2 search for a saddle and its ends in our DFT code, with the learned potential PET-MAD choosing the steps (97 atoms): 1,739 s on 16 vCPUs (Intel Xeon).", "r²SCAN+rVV10 single point on a slab in our DFT code, with a search for lower electronic states, 2 runs (91 to 97 atoms): 123 to 214 s each on 16 vCPUs (AMD EPYC, Intel Xeon).", "optB88-vdW single point on a slab in our DFT code, with a search for lower electronic states, 2 runs (91 to 97 atoms): 58 to 169 s each on 16 vCPUs (Intel Xeon).", "RPBE single point on a slab in our DFT code, with a search for lower electronic states, 2 runs (91 to 97 atoms): 43 to 47 s each on 16 vCPUs (AMD EPYC).", "rev-vdW-DF2 force constants of an adsorbate by finite differences in our DFT code (97 atoms): 755 s on 16 vCPUs (Intel Xeon)."]}